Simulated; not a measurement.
{"formula": "LiBa2AgP2", "space_group": "P-6m2", "property": "relaxed structure and formation energy", "method": {"name": "r²SCAN+rVV10", "program": "dft"}, "notes": ["A learned potential took the relaxation's first steps, and DFT finished it. No distortion of lower symmetry was looked for, except any that an order of spins or orbitals brings, so the crystal may be unstable against one.", "The hull is built from a list of measured and predicted phases of these elements, in the same method. Most of those were relaxed by a learned potential and then loosely by DFT, which in a few left the potential's cell as it was.", "In our tests the cohesive energies of 22 transition metals missed by 0.4 eV per atom on average, and a compound carries its elements' errors in proportion.", "A label such as P1 counts that element's sites, in the structure's order.", "The formation energy is relative to bcc Li, bcc Ba, fcc Ag and black P (measured enthalpies usually start from red P or else from white P, which lies higher).", "Our list of phases has no other structure of this formula, so none was compared."], "caution": "Some of these results are doubtful; see the notes after them.", "structure": {"cell": {"a": 4.489, "c": 8.775}, "sites": [["Li", "1a", 0, 0, 0], ["Ba", "2h", "1/3", "2/3", 0.2485], ["Ag", "1f", "2/3", "1/3", 0.5], ["P", "1b", 0, 0, 0.5], ["P", "1e", "2/3", "1/3", 0]], "relaxed_in": "r²SCAN+rVV10", "before_relaxation": {"source": "a calculated one from the Open Quantum Materials Database", "space_group": "P-6m2", "cell": {"a": 4.521, "c": 8.847}, "sites": [["Li", "1a", 0, 0, 0], ["Ba", "2h", "1/3", "2/3", 0.2476], ["Ag", "1f", "2/3", "1/3", 0.5], ["P", "1b", 0, 0, 0.5], ["P", "1e", "2/3", "1/3", 0]]}}, "values": {"formation_energy_eV_per_atom": -1.003, "energy_above_hull_meV_per_atom": 1, "cohesive_energy_eV_per_atom": 3.73, "band_gap_eV": 0.77, "gap_is_direct": false, "least_direct_gap_eV": 1.05, "density_g_per_cm3": 4.9, "volume_Å3_per_atom": 25.52, "magnetic_order": "none", "dimensions_of_bonding": 3, "is_polar": false, "nearest_neighbours_Å": {"Ag–P": 2.59, "Li–P": 2.59, "Li–Ba": 3.39}, "neighbours": {"Li": "3 P at 2.59 Å and 6 Ba at 3.39 Å [LiP₃ trigonal plane]", "Ba": "3 Li at 3.39 Å, 6 P (3 at 3.39 and 3 at 3.40 Å) and 3 Ag at 3.40 Å [BaP₆ octahedron, angles 82 to 97°]", "Ag": "3 P at 2.59 Å and 6 Ba at 3.40 Å [AgP₃ trigonal plane]", "P1": "3 Ag at 2.59 Å and 6 Ba at 3.40 Å", "P2": "3 Li at 2.59 Å and 6 Ba at 3.39 Å"}, "lowest_mixture_of_other_formulas": [{"formula": "BaAgP", "space_group": "P6_3/mmc", "share_of_atoms": 0.5, "formation_energy_eV_per_atom": -0.892, "structure_is_from": "the Materials Project"}, {"formula": "LiBaP", "space_group": "P6_3/mmc", "share_of_atoms": 0.5, "formation_energy_eV_per_atom": -1.116, "structure_is_from": "the Materials Project"}], "energy_above_that_mixture_meV_per_atom": 1}, "notes_on_the_results": {"notes": ["Through its 3 P, Li shares edges with 6 Ba, and corners with 6 Li (Li–P–Li 120°) and 6 Ba. Through its 6 P, Ba shares faces with 2 Ba, edges with 3 Li, 6 Ba and 3 Ag, and corners with 3 Li, 12 Ba (Ba–P–Ba 135°) and 3 Ag. Through its 3 P, Ag shares edges with 6 Ba, and corners with 6 Ba and 6 Ag (Ag–P–Ag 120°).", "No moments survive from a start with parallel spins.", "The band gap is indirect, from Γ to M. The least direct gap lies at Γ.", "At its size, the gap in r²SCAN+rVV10 is typically 20 to 40% too narrow, by our tests, and can be under half the real one."], "on_the_method": {"known_error": "On compounds with a large volume per atom in our tests, it missed measured formation enthalpies by 0.06 eV per atom and volumes by 1.7% on average. Its competing phases and elements may have used any of our builds. Put on one zero, their energies agreed within 0.13 meV per atom in nine of ten, but about one magnetic run in fifty ended in another state."}}, "run_times": {"relaxation_and_ground_state": ["The learned potential PET-MAD, first guess at the structure, which DFT may not use (6 atoms): 14 s on 4 vCPUs (AMD EPYC).", "r²SCAN+rVV10 single point, 3 runs (6 atoms): from 11 s (75 k-points, spin-polarised) to 18 s (600 k-points) on 4 vCPUs (Intel Xeon), summing to 45 s.", "r²SCAN+rVV10 relaxation (6 atoms, 196 k-points, 5 steps): 10 s on 4 vCPUs (Intel Xeon).", "r²SCAN+rVV10 single point with band energies, 2 runs (6 atoms, 196 k-points): 11 s (bands at 8 k-points) and 21 s (bands at 77 k-points) on 4 vCPUs (Intel Xeon).", "Together these used 6.7 vCPU-minutes."]}}